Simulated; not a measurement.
{"formula": "Sr2MgRh4Sb3", "space_group": "P-4m2", "property": "relaxed structure and formation energy", "method": {"name": "r²SCAN", "program": "dft", "known_error": "On compounds other than oxides and halides in our tests, it missed measured formation enthalpies by 0.06 eV per atom and volumes by 1.6% on average. Its competing phases and elements may have used any of our builds. Put on one zero, their energies agreed within 0.13 meV per atom in nine of ten, but about one magnetic run in fifty ended in another state."}, "notes": ["A learned potential took the relaxation's first steps, and DFT finished it. No distortion of lower symmetry was looked for, except any that an order of spins or orbitals brings, so the crystal may be unstable against one.", "The values with spin–orbit coupling rest on a further run, with no atom moved. All the others leave it out.", "The hull is built from a list of measured and predicted phases of these elements, in the same method. Most of those were relaxed by a learned potential and then loosely by DFT, which in a few left the potential's cell as it was.", "In our tests the cohesive energies of 22 transition metals missed by 0.4 eV per atom on average, and a compound carries its elements' errors in proportion.", "The states at the Fermi level are averaged over about 0.1 eV.", "A label such as Rh1 counts that element's sites, in the structure's order.", "Our list of phases has no other structure of this formula, so none was compared."], "values": {"formation_energy_eV_per_atom": -0.772, "energy_above_hull_meV_per_atom": 13, "cohesive_energy_eV_per_atom": 4.24, "band_gap_eV": 0.0, "states_at_fermi_level_per_eV_per_atom": 0.64, "unenhanced_sommerfeld_coefficient_mJ_per_K2_per_mol_of_atoms": 1.51, "density_g_per_cm3": 7.55, "volume_Å3_per_atom": 21.49, "magnetic_order": "none", "formation_energy_with_spin_orbit_eV_per_atom": -0.767, "band_gap_with_spin_orbit_eV": 0.0, "states_at_fermi_level_with_spin_orbit_per_eV_per_atom": 0.64, "dimensions_of_bonding": 3, "is_polar": false, "nearest_neighbours_Å": {"Rh–Sb": 2.61, "Mg–Rh": 2.65, "Sr–Rh": 3.38}, "neighbours": {"Sr": "8 Rh (4 at 3.38 and 4 at 3.54 Å), 6 Sb (4 at 3.39 and 2 at 3.53 Å) and 2 Mg at 3.53 Å [1 more Sb at 4.21 Å]", "Mg": "4 Rh at 2.65 Å, 4 Sb at 3.12 Å and 4 Sr at 3.53 Å [distorted cuboctahedron]", "Rh1 and Rh2": "4 Sb at 2.64 Å, 4 Rh at 3.12 Å and 4 Sr at 3.54 Å", "Rh3": "3 Sb (1 at 2.61 and 2 at 2.65 Å), 2 Mg at 2.65 Å and 4 Sr at 3.38 Å", "Sb1": "4 Rh at 2.65 Å, 4 Mg at 3.12 Å and 4 Sr at 3.53 Å [distorted cuboctahedron]", "Sb2": "5 Rh (1 at 2.61 and 4 at 2.64 Å) and 4 Sr at 3.39 Å"}, "lowest_mixture_of_other_formulas": [{"formula": "SrRhSb", "space_group": "P2_1/c", "share_of_atoms": 0.4, "formation_energy_eV_per_atom": -0.875, "structure_is_from": "Alexandria"}, {"formula": "SrRh2Sb2", "space_group": "P4/nmm", "share_of_atoms": 0.333, "formation_energy_eV_per_atom": -0.785, "structure_is_from": "OQMD"}, {"formula": "Mg3Rh4Sb", "space_group": "Im-3m", "share_of_atoms": 0.267, "formation_energy_eV_per_atom": -0.649, "structure_is_from": "our own calculations"}], "energy_above_that_mixture_meV_per_atom": 13}, "structure": {"cell": {"a": 4.412, "c": 11.038}, "sites": [["Sr", "2g", 0, 0.5, 0.2495], ["Mg", "1a", 0, 0, 0], ["Rh", "1c", 0.5, 0.5, 0.5], ["Rh", "1d", 0, 0, 0.5], ["Rh", "2g", 0, 0.5, 0.8673], ["Sb", "1b", 0.5, 0.5, 0], ["Sb", "2g", 0, 0.5, 0.6313]], "relaxed_in": "r²SCAN", "before_relaxation": {"source": "a calculated one from the Alexandria database", "space_group": "P-4m2", "cell": {"a": 4.435, "c": 11.141}, "sites": [["Sr", "2g", 0, 0.5, 0.2489], ["Mg", "1a", 0, 0, 0], ["Rh", "1c", 0.5, 0.5, 0.5], ["Rh", "1d", 0, 0, 0.5], ["Rh", "2g", 0, 0.5, 0.867], ["Sb", "1b", 0.5, 0.5, 0], ["Sb", "2g", 0, 0.5, 0.6316]]}}, "notes_on_the_results": {"notes": ["The formation energy is relative to fcc Sr (ferromagnetic in r²SCAN, unlike the real metal; the moments lower that metal by about 8 meV per Sr atom), hcp Mg, fcc Rh and rhombohedral Sb.", "No lower state came from starting with parallel or opposed spins."]}, "run_times": {"relaxation_and_ground_state": ["The learned potential PET-MAD, first guess at the structure, which DFT may not use (10 atoms): 9 s on 4 vCPUs (AMD EPYC).", "r²SCAN single point, 8 runs: from 15 s (10 atoms, 144 k-points, light settings) to 53 s (20 atoms, 72 k-points, spin-polarised, light settings) on 4 vCPUs (AMD EPYC), summing to 3.4 min.", "r²SCAN single point, 2 runs (20 atoms, 72 k-points, spin-polarised, light settings): 24 to 28 s each on 16 vCPUs (AMD EPYC).", "r²SCAN relaxation (10 atoms, 196 k-points, 5 steps): 14 s on 16 vCPUs (AMD EPYC).", "r²SCAN single point with band energies (10 atoms, 200 k-points, bands at 121 k-points): 20 s on 16 vCPUs (AMD EPYC).", "r²SCAN single point with density of states (10 atoms, 147 k-points, 1,176-point k-mesh for the density of states): 21 s on 16 vCPUs (Intel Xeon).", "r²SCAN+SOC single point with density of states (10 atoms, 147 k-points, 1,176-point k-mesh for the density of states): 40 s on 16 vCPUs (AMD EPYC).", "Together these used 53 vCPU-minutes."]}}